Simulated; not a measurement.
{"formula": "Cs2LiYCl6", "space_group": "Fm-3m", "property": "band gap under pressure", "method": {"name": "r²SCAN+rVV10, from cells of slightly less and more volume with the shape and atoms relaxed, at 0 K", "program": "dft", "known_error": "In our tests of r²SCAN on nine mostly stiff crystals without moments, the gap's dE/d ln V was on average 1.0 eV from the measured one and its dE/dP 7 meV per GPa, though a soft crystal's error per GPa can be many times that."}, "notes": ["The remaining notes are on the crystal's structure and ground state.", "The gap of a halide in r²SCAN+rVV10 is typically 25 to 35% too narrow, by our tests."], "caution": "Some of these results are doubtful; see the notes after them.", "values": {"gap_slope_with_pressure_meV_per_GPa": -23.6, "gap_slope_with_log_volume_eV": 0.62, "least_direct_gap_slope_with_log_volume_eV": 0.62, "hydrostatic_bulk_modulus_GPa": 26.3}, "structure": {"cell": {"a": 10.387}, "sites": [["Cs", "8c", 0.25, 0.25, 0.25], ["Li", "4a", 0, 0, 0], ["Y", "4b", 0.5, 0.5, 0.5], ["Cl", "24e", 0.2474, 0, 0]], "relaxed_in": "r²SCAN+rVV10", "starting_structure": "a measured one from the Crystallography Open Database"}, "ground_state": {"method": "r²SCAN+rVV10", "program": "dft", "energy_above_hull_meV_per_atom": 0, "band_gap_eV": 5.42, "magnetic_order": "none"}, "notes_on_the_results": {"notes": ["With 2% less and more volume (steps of 0.02 in ln V), and the shape and atoms relaxed, the pressure changes by +0.55 and −0.50 GPa, which is a bulk modulus of 26.3 GPa.", "The r²SCAN+rVV10 gap changes by −13 meV when squeezed and by +12 meV when stretched, so dE/d ln V is 0.62 eV and dE/dP is −23.6 meV per GPa.", "The gap stays direct, so the least direct gap has nearly the same slope.", "A slope of under 1 eV in the volume is within the method's error, so even its sign is unsure."]}, "run_times": {"this_property": ["r²SCAN+rVV10 relaxation in a fixed cell, 3 runs (10 atoms, 5×5×5 k-mesh): from 9 s (1 step) to 15 s (3 steps) on 4 vCPUs (AMD EPYC), summing to 38 s.", "r²SCAN+rVV10 single point with band energies, 3 runs (10 atoms, bands at 8 k-points): from 7 s (3×3×3 k-mesh) to 10 s (4×4×4 k-mesh) on 4 vCPUs (AMD EPYC), summing to 24 s.", "Together these used 4.1 vCPU-minutes."]}}